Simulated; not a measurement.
{"material": "amorphous SiO₂/largely crystalline HfO₂ with an oxide layer of 50% Be and 50% V", "family": "dipole layers between amorphous silica and largely crystalline hafnia", "design": {"dopant": "V", "codopant": "Be", "share": 50}, "added_cations_1e14_per_cm2": {"Be": 3.63, "V": 3.63}, "method": "Learned potentials made this structure. NEP89 quenched the two films, and PET-MAD relaxed them, and then, with every mass set to 25 u, melted the middle of the stack at 5000 K, held it at 3200 K for 4.5 ps, cooled it to 1400 K in 9 ps and then to 100 K, and relaxed it. r²SCAN at 500 eV (PAW, Γ point, dipole correction) then relaxed it for up to 12 steps, towards 0.12 eV/Å. Atoms tagged 0 stayed where the potentials put them, and those tagged 2 moved as one body. The undoped stacks' and crystalline oxides' values were calculated beforehand in the DFT code, with the same PAW files. A threshold shift is the vacuum step of a blank, which is the same stack with a layer of HfO₂, less this stack's.", "check_against_measurements": "This method missed its check: for six elements, differences between mean shifts were 0.32 V off, where 0.25 was allowed and predicting no change gives 0.44. That supports a large change's direction, and not its size. The other quantities are unchecked. No measured shift was compared for Be. No measured shift was compared for V.", "limits": "There is no silicon channel, gate metal or fixed charge, and the layer was put at the interface by hand. The potentials have no explicit long-range electrostatics. PET-MAD's energies favour large dipoles more than r²SCAN's do, so it probably exaggerates differences between layers. The slab's free faces can set its gap. The melt's height is fixed by an assumed volume for each oxide, which the added thickness mostly repeats.", "note": "This is one small glass. Its step scatters from glass to glass by 0.6 to 1.2 V, depending on the layer, so only the mean of many is a prediction. A state's shares are as the DFT code divides it among the atoms, and another division would give other shares.", "zero_of_the_shifts": "The blank only adds HfO₂ to HfO₂, which should shift nothing, yet its vacuum step lies 0.26 ± 0.05 V from that of the stack with no layer, for an unknown cause. So the zero of these shifts is unsure by about that much, and those from the blank were mostly more negative than the measured ones.", "threshold_shift_of_all_cells_V": {"mean": 0.004, "standard_error": 0.084, "cells": 123, "mean_from_the_stack_with_no_layer": 0.261}, "r2SCAN": {"vacuum_step_hafnia_less_silica_eV": -2.616, "slab_gap_eV": 1.856, "highest_filled_state_shares": {"Si": 0.03, "O": 0.94, "Hf": 0.0, "Be": 0.02, "V": 0.0}, "lowest_empty_state_shares": {"Si": 0.0, "O": 0.27, "Hf": 0.04, "Be": 0.0, "V": 0.68}, "threshold_shift_V": 0.838, "largest_force_left_eV_per_angstrom": 0.105, "dopants": {"Be": {"effective_coordination_number": 3.33, "oxygen_bond_angstrom": 1.609, "share_of_its_oxygens_on_Si": 0.54, "share_of_its_oxygens_on_Hf": 0.69}, "V": {"effective_coordination_number": 3.96, "oxygen_bond_angstrom": 1.712, "share_of_its_oxygens_on_Si": 0.12, "share_of_its_oxygens_on_Hf": 0.81}}, "Si_O_Si_bridges": 43, "oxygens_on_one_Si": 10, "O_O_bonds": 0}, "structure_from_the_learned_potentials": {"cell_angstrom": [10.5, 10.5, 29.0], "elements": "Si O O Si O O O O O O O O O O Si O O O O Si O Si O Si O O O Si O O Si O Si Si O O O O O Si O O Si Si Si Si Si O O O O O O Si Si O O O Si Si Si Si O O O O O O Si Si O O O O O Hf O O Hf Hf O O O Hf Hf O Hf O Hf O O Hf O O O O O O O O O O Hf Hf O Hf O Hf Hf Hf O O Hf O O O O O O O O Hf O O O O O O Hf O O Hf O Hf Hf O Hf O Hf Hf Hf O O O O O O Be V O O O O O O V O O Be O Be V O O Be V", "tags": "0110000011001011011111110101001001100110111010111110011011000011000001101222211212122212221112222212212111211111211122111211212112221111222121221111111111111111111111", "positions_angstrom": [[5.218, 5.362, 8.083], [2.303, 8.276, 12.137], [8.507, 3.628, 9.486], [4.324, 3.213, 6.194], [1.137, 1.319, 6.009], [6.629, 0.207, 6.212], [0.399, 10.289, 8.164], [4.559, 6.758, 7.524], [3.118, 3.631, 10.036], [2.217, 1.469, 12.486], [2.836, 3.386, 5.552], [2.194, 7.564, 6.739], [1.012, 8.256, 9.89], [7.838, 1.337, 8.329], [1.654, 3.317, 9.437], [8.976, 6.184, 10.131], [4.456, 1.588, 6.322], [8.973, 8.868, 9.809], [7.253, 7.738, 11.561], [8.801, 1.816, 12.51], [5.299, 5.262, 9.664], [4.298, 9.914, 9.536], [3.209, 0.332, 10.317], [6.009, 2.569, 11.994], [0.028, 6.51, 5.591], [5.212, 0.54, 17.825], [10.154, 7.907, 7.745], [0.876, 8.597, 11.467], [5.563, 3.87, 5.318], [4.366, 4.037, 7.616], [1.225, 2.292, 13.445], [4.326, 9.26, 6.371], [7.028, 4.199, 6.019], [9.492, 4.901, 9.235], [9.973, 7.893, 11.973], [3.38, 8.829, 8.736], [7.637, 2.713, 6.228], [5.281, 9.23, 10.634], [5.221, 1.494, 12.841], [1.472, 2.885, 6.288], [3.316, 5.863, 11.202], [8.738, 0.531, 13.565], [5.865, 8.542, 11.997], [0.607, 7.782, 6.421], [2.332, 5.019, 14.44], [0.201, 0.11, 6.542], [8.736, 7.625, 10.877], [5.093, 3.915, 11.866], [10.223, 2.538, 12.885], [7.511, 2.795, 12.702], [4.624, 7.746, 12.761], [1.792, 2.91, 7.88], [9.182, 0.542, 6.231], [4.193, 4.654, 10.728], [7.884, 2.138, 9.753], [9.522, 5.233, 7.641], [6.396, 2.206, 10.416], [1.121, 1.973, 10.169], [10.381, 8.952, 8.977], [7.81, 1.194, 6.727], [5.103, 0.162, 6.764], [3.623, 8.076, 7.31], [0.522, 4.476, 9.646], [8.791, 1.409, 10.922], [5.194, 0.178, 8.371], [0.514, 9.245, 5.707], [6.644, 5.122, 7.314], [0.252, 3.848, 5.815], [9.777, 5.136, 6.053], [1.862, 0.846, 11.041], [2.033, 3.678, 13.616], [8.309, 4.967, 5.332], [10.482, 9.794, 16.84], [5.454, 8.587, 21.858], [5.456, 5.868, 21.673], [1.958, 7.122, 23.255], [1.957, 5.869, 21.673], [1.054, 1.353, 14.821], [3.024, 8.562, 14.105], [5.452, 1.867, 23.247], [4.945, 7.935, 18.58], [3.703, 0.574, 23.611], [9.373, 6.433, 15.838], [7.204, 9.705, 22.144], [0.205, 4.46, 22.161], [1.952, 3.342, 21.865], [10.134, 10.044, 14.956], [7.201, 3.014, 23.681], [8.951, 1.867, 23.249], [8.954, 3.345, 21.868], [7.277, 1.332, 19.785], [2.602, 0.951, 16.187], [1.462, 1.561, 17.703], [7.203, 8.269, 23.677], [1.948, 0.618, 21.66], [8.958, 5.873, 21.679], [8.951, 0.62, 21.66], [1.956, 8.589, 21.857], [4.739, 5.546, 17.515], [0.202, 3.014, 23.682], [5.453, 0.616, 21.659], [3.874, 4.928, 15.096], [3.704, 4.457, 22.154], [1.289, 2.605, 19.31], [0.408, 4.44, 20.102], [1.748, 5.876, 19.541], [3.706, 8.27, 23.676], [8.713, 6.39, 19.582], [3.945, 3.689, 17.992], [7.846, 7.642, 16.537], [3.782, 5.211, 19.868], [2.898, 9.724, 17.288], [5.455, 7.121, 23.256], [3.72, 7.565, 15.79], [3.412, 2.37, 19.535], [9.755, 2.096, 19.425], [7.201, 0.572, 23.616], [3.708, 5.825, 23.628], [1.972, 4.208, 18.232], [2.353, 7.996, 19.184], [7.412, 4.636, 19.972], [3.705, 9.705, 22.14], [1.141, 4.879, 15.572], [6.271, 6.712, 15.475], [7.205, 5.826, 23.634], [10.394, 10.037, 19.931], [8.955, 8.592, 21.866], [7.159, 7.357, 20.274], [7.964, 2.939, 18.796], [5.455, 3.341, 21.862], [0.212, 5.826, 23.637], [1.951, 1.867, 23.248], [8.405, 8.964, 14.937], [5.227, 1.361, 19.678], [5.745, 6.208, 19.443], [0.919, 6.615, 17.615], [0.206, 9.707, 22.142], [0.2, 0.572, 23.617], [8.957, 7.124, 23.262], [0.34, 8.716, 18.512], [7.204, 4.459, 22.159], [2.43, 6.42, 13.678], [3.702, 3.015, 23.677], [0.209, 8.27, 23.675], [0.114, 7.123, 19.952], [0.736, 10.224, 11.449], [5.772, 3.107, 18.668], [5.224, 0.348, 13.833], [10.465, 5.504, 16.715], [7.205, 6.263, 17.977], [9.073, 7.896, 18.156], [3.741, 2.488, 16.436], [6.284, 9.632, 13.129], [3.926, 10.091, 19.967], [1.147, 9.001, 14.434], [4.715, 6.226, 15.907], [9.467, 4.575, 17.796], [7.721, 1.823, 17.101], [7.498, 10.017, 14.067], [7.236, 9.488, 17.24], [9.385, 0.759, 20.125], [3.636, 8.996, 18.652], [6.39, 0.422, 15.134], [3.777, 10.354, 14.586], [3.221, 6.896, 12.213], [6.638, 0.493, 16.812]]}, "structure_after_r2SCAN": {"cell_angstrom": [10.5, 10.5, 29.0], "elements": "Si O O Si O O O O O O O O O O Si O O O O Si O Si O Si O O O Si O O Si O Si Si O O O O O Si O O Si Si Si Si Si O O O O O O Si Si O O O Si Si Si Si O O O O O O Si Si O O O O O Hf O O Hf Hf O O O Hf Hf O Hf O Hf O O Hf O O O O O O O O O O Hf Hf O Hf O Hf Hf Hf O O Hf O O O O O O O O Hf O O O O O O Hf O O Hf O Hf Hf O Hf O Hf Hf Hf O O O O O O Be V O O O O O O V O O Be O Be V O O Be V", "tags": "0110000011001011011111110101001001100110111010111110011011000011000001101222211212122212221112222212212111211111211122111211212112221111222121221111111111111111111111", "positions_angstrom": [[5.218, 5.362, 8.083], [2.409, 8.393, 12.086], [8.522, 3.677, 9.469], [4.324, 3.213, 6.194], [1.137, 1.319, 6.009], [6.629, 0.207, 6.212], [0.399, 10.289, 8.164], [4.559, 6.758, 7.524], [3.126, 3.71, 10.054], [2.301, 1.604, 12.436], [2.836, 3.386, 5.552], [2.194, 7.564, 6.739], [1.036, 8.306, 9.89], [7.838, 1.337, 8.329], [1.681, 3.359, 9.421], [9.035, 6.212, 10.148], [4.456, 1.588, 6.322], [8.996, 8.895, 9.833], [7.338, 7.774, 11.595], [8.931, 2.012, 12.432], [5.316, 5.299, 9.663], [4.321, 9.906, 9.528], [3.265, 0.336, 10.344], [6.112, 2.697, 11.967], [0.028, 6.51, 5.591], [5.551, 0.82, 17.738], [10.154, 7.907, 7.745], [0.948, 8.666, 11.46], [5.563, 3.87, 5.318], [4.366, 4.037, 7.616], [1.361, 2.52, 13.355], [4.326, 9.26, 6.371], [7.028, 4.199, 6.019], [9.523, 4.932, 9.229], [10.064, 7.932, 11.98], [3.38, 8.829, 8.736], [7.637, 2.713, 6.228], [5.36, 9.261, 10.609], [5.366, 1.626, 12.851], [1.472, 2.885, 6.288], [3.384, 5.933, 11.267], [8.902, 0.75, 13.5], [5.988, 8.644, 11.981], [0.607, 7.782, 6.421], [2.566, 5.193, 14.376], [0.201, 0.11, 6.542], [8.813, 7.648, 10.9], [5.153, 4.005, 11.865], [10.354, 2.761, 12.803], [7.63, 2.974, 12.632], [4.738, 7.884, 12.77], [1.792, 2.91, 7.88], [9.182, 0.542, 6.231], [4.219, 4.718, 10.739], [7.925, 2.182, 9.717], [9.522, 5.233, 7.641], [6.454, 2.266, 10.41], [1.169, 2.004, 10.15], [10.381, 8.952, 8.977], [7.81, 1.194, 6.727], [5.103, 0.162, 6.764], [3.623, 8.076, 7.31], [0.55, 4.512, 9.644], [8.88, 1.506, 10.885], [5.194, 0.178, 8.371], [0.514, 9.245, 5.707], [6.644, 5.122, 7.314], [0.252, 3.848, 5.815], [9.777, 5.136, 6.053], [1.924, 0.902, 11.027], [2.218, 3.883, 13.517], [8.309, 4.967, 5.332], [10.779, 10.152, 16.747], [5.807, 9.024, 21.746], [5.808, 6.305, 21.562], [2.31, 7.56, 23.144], [2.309, 6.306, 21.562], [1.221, 1.642, 14.77], [3.179, 8.751, 14.038], [5.805, 2.304, 23.135], [5.278, 8.288, 18.46], [4.055, 1.011, 23.5], [9.695, 6.698, 15.724], [7.556, 10.142, 22.032], [0.557, 4.897, 22.05], [2.304, 3.779, 21.753], [10.351, 10.337, 14.874], [7.553, 3.451, 23.569], [9.304, 2.304, 23.138], [9.306, 3.782, 21.757], [7.637, 1.686, 19.661], [2.836, 1.235, 16.07], [1.808, 1.876, 17.664], [7.556, 8.706, 23.566], [2.3, 1.056, 21.549], [9.311, 6.31, 21.568], [9.303, 1.057, 21.549], [2.309, 9.026, 21.746], [5.049, 5.856, 17.395], [0.554, 3.451, 23.571], [5.805, 1.053, 21.548], [4.112, 5.148, 15.022], [4.056, 4.894, 22.042], [1.634, 2.958, 19.231], [0.753, 4.838, 20.001], [2.104, 6.246, 19.42], [4.058, 8.708, 23.564], [9.059, 6.729, 19.459], [4.268, 3.986, 17.83], [8.15, 7.907, 16.415], [4.125, 5.584, 19.783], [3.192, 10.05, 17.206], [5.808, 7.558, 23.145], [3.941, 7.798, 15.739], [3.787, 2.741, 19.435], [10.093, 2.483, 19.319], [7.553, 1.01, 23.505], [4.06, 6.263, 23.517], [2.325, 4.545, 18.142], [2.692, 8.358, 19.087], [7.747, 4.986, 19.873], [4.058, 10.142, 22.028], [1.414, 5.041, 15.547], [6.529, 7.012, 15.368], [7.558, 6.263, 23.522], [10.693, 10.417, 19.811], [9.308, 9.029, 21.754], [7.512, 7.72, 20.127], [8.3, 3.295, 18.632], [5.807, 3.778, 21.75], [0.565, 6.263, 23.525], [2.303, 2.304, 23.136], [8.647, 9.194, 14.843], [5.582, 1.718, 19.548], [6.082, 6.563, 19.323], [1.252, 6.92, 17.49], [0.558, 10.144, 22.03], [0.552, 1.009, 23.505], [9.31, 7.561, 23.15], [0.657, 9.072, 18.416], [7.556, 4.896, 22.047], [2.572, 6.626, 13.688], [4.054, 3.452, 23.566], [0.562, 8.707, 23.564], [0.46, 7.497, 19.836], [0.801, 10.294, 11.483], [6.121, 3.442, 18.504], [5.412, 0.475, 13.807], [10.775, 5.794, 16.629], [7.519, 6.556, 17.863], [9.43, 8.184, 18.001], [4.018, 2.729, 16.327], [6.452, 9.761, 13.086], [4.259, 10.458, 19.866], [1.32, 9.246, 14.365], [4.98, 6.491, 15.777], [9.762, 4.896, 17.734], [8.057, 2.113, 16.964], [7.71, 10.201, 13.966], [7.598, 9.778, 17.168], [9.682, 1.15, 19.995], [3.976, 9.356, 18.552], [6.635, 0.622, 15.07], [3.969, 10.526, 14.542], [3.322, 7.035, 12.205], [6.972, 0.766, 16.724]]}, "run_times": ["melt and quench of 2 cells with the learned potential PET-MAD, 64 runs (166 atoms): 1,975 to 5,824 s each on 4 vCPUs (AMD EPYC, Intel Xeon).", "r²SCAN relaxation, 127 runs (166 atoms): 112 to 1,187 s each on 16 vCPUs (AMD EPYC, Intel Xeon).", "HSE06 single point, 4 runs (166 atoms): 580 to 856 s each on 16 vCPUs (AMD EPYC, Intel Xeon)."]}